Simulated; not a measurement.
{"formula": "Y2CoIr", "space_group": "Fm-3m", "property": "magnetocrystalline anisotropy and orbital moments", "method": {"name": "r²SCAN with spin–orbit coupling, in the projected form, by second variation, summed by tetrahedra", "program": "dft", "known_error": "On 20 ferromagnetic metals in our tests, given their measured structures and orders, it had the measured easy direction for 16 and the anisotropy constant within a factor of two for 10, but another order can reverse its sign. r²SCAN has no unique form for spins that can tilt. On 60 random magnets with small cells, in the DFT code but with smearing, older PAW data and coarser k-meshes, the spin–orbit part in its multicollinear form, which we trust less, differed from the projected form's by a median of 21%, and had the other sign for 6. In the projected form, second variation came within 10% of self-consistent runs for 56 of the 58 of those that had both."}, "notes": ["With so heavy an element, second variation can be a third off a self-consistent result.", "The anisotropy is for 0 K, and includes the dipolar energy. We haven't tested the orbital moments against measurements.", "The remaining notes are on the crystal's structure and ground state.", "r²SCAN puts the magnetic metals Cr, Fe and Co too low in energy beside many of their compounds, so one that has been made can seem unstable, most of all where that element is among its competing phases.", "r²SCAN can give a metal moments that are too large, or that the real one lacks, and can choose the wrong order."], "caution": "The crystal's structure or ground state is in some doubt; see the notes after the results.", "structure": {"cell": {"a": 6.813}, "sites": [["Y", "8c", 0.25, 0.25, 0.25], ["Co", "4a", 0, 0, 0], ["Ir", "4b", 0.5, 0.5, 0.5]], "relaxed_in": "r²SCAN", "starting_structure": "a calculated one from the Alexandria database"}, "values": {"anisotropy_constant_MJ_per_m3": -18.6, "anisotropy_energy_meV_per_magnetic_atom": -9.2, "easy_plane_at_right_angles_to": "c", "direction_is_clear_of_the_k_point_error": true, "orbital_moments_μB": {"spins along c": {"Co": 0.042, "Ir": 0.044}, "spins along a": {"Co": 0.051, "Ir": 0.015}}}, "ground_state": {"method": "r²SCAN", "program": "dft", "energy_above_hull_meV_per_atom": 54, "magnetic_order": "antiferromagnetic"}, "notes_on_the_results": {"notes": ["In the calculated order, spins are opposed in 2/3 of the Co–Co pairs at 4.82 Å. The real crystal's pattern can be another.", "Spin–orbit coupling is added to the collinear state by second variation. In r²SCAN the spin moments within atomic spheres are Co ±1.55, Ir ±0.11 μB.", "The spins lie in the plane at right angles to c. Along c they cost 9.18 meV per magnetic atom more, so K = −18.61 MJ/m³, to within about 0.22 from the k-points and how they are summed. The order has less symmetry than the crystal, and this is for the domain whose spins are reversed by the shortest step along [011] and kept by that along [110].", "In meV per magnetic atom, the energy along a less that along c is made of −9.07 from spin–orbit coupling in second variation with smearing, −0.11 from removing the smearing and +0.00 from the dipolar fields between the atoms (without a sample's shape). Half the change in each element's spin–orbit energy is Y +0.53, Co −0.30, Ir −8.71. That splits what two elements cause together equally between them, and would add up to the first part if second order were exact.", "Orbital moments are means over a site's atoms, projected on orthogonalised (Löwdin) atomic orbitals, in second variation, and positive where parallel to the atom's spin.", "The dipolar part is summed over the spin density of the run without spin–orbit coupling. It leaves out each atom's field on itself, taking an atom to be all the points that lie nearest to it.", "In its projected form, r²SCAN sees the spin density only along the direction that is being tested, so a tilt of the spins away from that direction has no exchange field.", "The finest k-mesh has 2,048 points. The directions' energies are summed on it by tetrahedra, which have no smearing but converge more slowly with the k-mesh. The density, the spin and orbital moments and the elements' shares have a Gaussian smearing of 0.1 eV. The PAW data and the cutoff, of 627 eV, are the defaults of the DFT code.", "The remaining notes are on the crystal's structure and ground state.", "In its magnetic order, a distortion strains the crystal by up to 0.2%, which is averaged out in the structure that is given."]}, "run_times": {"this_property": ["r²SCAN single point (8 atoms, 256 k-points, spin-polarised): 35 s on 4 vCPUs (Intel Xeon).", "NumPy and SciPy, dipolar sum over the spin density: 7 s on 4 vCPUs (Intel Xeon).", "r²SCAN single point with force-theorem magnetic anisotropy, continued from the converged state (8 atoms, 256 k-points, 2,048-point k-mesh for the non-self-consistent bands, spin-polarised): 4.4 min on 4 vCPUs (Intel Xeon).", "Together these used 20 vCPU-minutes."]}}